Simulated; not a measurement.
{"material": "amorphous SiO₂/largely crystalline HfO₂ with an oxide layer of 75% Nd and 25% Dy", "family": "dipole layers between amorphous silica and largely crystalline hafnia", "design": {"dopant": "Dy", "codopant": "Nd", "share": 75}, "added_cations_1e14_per_cm2": {"Dy": 1.81, "Nd": 5.44}, "method": "Learned potentials made this structure. NEP89 quenched the two films, and PET-MAD relaxed them, and then, with every mass set to 25 u, melted the middle of the stack at 5000 K, held it at 3200 K for 4.5 ps, cooled it to 1400 K in 9 ps and then to 100 K, and relaxed it. r²SCAN in our DFT code at 500 eV (PAW, Γ point, dipole correction) then relaxed it for up to 12 steps, towards 0.12 eV/Å. Atoms tagged 0 stayed where the potentials put them, and those tagged 2 moved as one body. The undoped stacks' and crystalline oxides' values were calculated beforehand in our DFT code, with the same PAW files. A threshold shift is the vacuum step of a blank, which is the same stack with a layer of HfO₂, less this stack's. The learned potential is poor for open 4f shells, so it melted Y in place of Dy, and only the DFT relaxation tells the two apart. There Dy is trivalent, with its 4f electrons held in the core, so their levels are left out of the gap. The learned potential is poor for open 4f shells, so it melted La in place of Nd, and only the DFT relaxation tells the two apart. There Nd is trivalent, with its 4f electrons held in the core, so their levels are left out of the gap.", "check_against_measurements": "This method missed its check: for six elements, differences between mean shifts were 0.32 V off, where 0.25 was allowed and predicting no change gives 0.44. That supports a large change's direction, and not its size. The other quantities are unchecked. Measured with Dy alone, in other stacks: about −0.25 V from a 1 nm cap, of which an unknown share reached the interface (Van Elshocht et al., Journal of Vacuum Science and Technology B 27, 209, 2009). No measured shift was compared for Nd.", "limits": "There is no silicon channel, gate metal or fixed charge, and the layer was put at the interface by hand. The potentials have no explicit long-range electrostatics. PET-MAD's energies favour large dipoles more than r²SCAN's do, so it probably exaggerates differences between layers. The slab's free faces can set its gap. The melt's height is fixed by an assumed volume for each oxide, which the added thickness mostly repeats.", "note": "This is one small glass. Its step scatters from glass to glass by 0.6 to 1.2 V, depending on the layer, so only the mean of many is a prediction. A state's shares are as our DFT code divides it among the atoms, and another division would give other shares.", "caution": "Some of these results are doubtful; see the notes after them.", "zero_of_the_shifts": "The blank only adds HfO₂ to HfO₂, which should shift nothing, yet its vacuum step lies 0.26 ± 0.05 V from that of the stack with no layer, for an unknown cause. So the zero of these shifts is unsure by about that much, and those from the blank were mostly more negative than the measured ones.", "threshold_shift_of_all_cells_V": {"mean": -0.584, "standard_error": 0.072, "cells": 128, "mean_from_the_stack_with_no_layer": -0.319}, "r2SCAN": {"vacuum_step_hafnia_less_silica_eV": -0.449, "slab_gap_eV": 4.267, "highest_filled_state_shares": {"O": 0.93, "Si": 0.0, "Hf": 0.02, "Dy": 0.01, "Nd": 0.03}, "lowest_empty_state_shares": {"O": 0.63, "Si": 0.22, "Hf": 0.04, "Dy": 0.03, "Nd": 0.09}, "threshold_shift_V": -0.467, "largest_force_left_eV_per_angstrom": 0.191, "dopants": {"Dy": {"effective_coordination_number": 5.86, "oxygen_bond_angstrom": 2.32, "share_of_its_oxygens_on_Si": 0.2, "share_of_its_oxygens_on_Hf": 0.5}, "Nd": {"effective_coordination_number": 5.12, "oxygen_bond_angstrom": 2.4, "share_of_its_oxygens_on_Si": 0.48, "share_of_its_oxygens_on_Hf": 0.48}}, "Si_O_Si_bridges": 43, "oxygens_on_one_Si": 10, "O_O_bonds": 0}, "structure_from_the_learned_potentials": {"cell_angstrom": [10.5, 10.5, 30.0], "elements": "O O O O O O O O O O Si O O Si O Si O Si Si Si O O Si O Si Si O O O O O O O O O Si Si Si Si O O O O Si Si Si Si O O O O O O Si O Si Si Si O Si Si O O O Si O O O O O O O O O Hf O O Hf O O O O Hf Hf O Hf Hf O O O O O O O Hf Hf Hf O O O Hf O O O O Hf O O O O O Hf Hf O O O O Hf O O O Hf Hf O O Hf Hf O O O Hf O Hf O O Hf Hf O Hf O Hf O O O Dy O Nd O Nd Nd O O O O Dy O O O Nd Nd O O Nd O", "tags": "11111101011001100110110011000111111010000000110010101101010001010100000021221212222211112112111112211221111222121222221121212211222221111121221111111111111111111111", "positions_angstrom": [[2.694, 5.184, 12.866], [3.366, 7.614, 13.382], [9.281, 10.086, 11.214], [0.849, 0.944, 10.69], [10.154, 3.629, 10.623], [1.886, 6.04, 15.15], [4.453, 9.65, 7.063], [7.32, 0.522, 12.903], [8.537, 1.467, 6.615], [9.459, 6.016, 11.443], [3.391, 4.413, 11.599], [7.376, 3.233, 5.302], [0.946, 4.693, 7.303], [1.493, 6.911, 16.506], [5.73, 0.079, 10.874], [6.876, 3.673, 9.225], [5.668, 2.308, 6.826], [5.771, 0.044, 12.505], [0.967, 2.603, 10.642], [7.638, 4.477, 6.342], [7.666, 4.548, 10.337], [6.969, 2.112, 9.708], [7.037, 1.801, 6.087], [3.736, 7.984, 9.122], [10.099, 2.804, 13.829], [10.289, 10.352, 9.94], [4.227, 7.091, 6.715], [0.634, 2.072, 6.895], [2.06, 8.692, 7.197], [8.915, 2.691, 14.945], [4.741, 3.837, 12.25], [3.572, 5.424, 10.284], [1.009, 2.245, 14.369], [9.468, 10.254, 14.045], [0.718, 6.925, 13.071], [10.15, 5.696, 7.327], [9.858, 6.019, 13.024], [1.544, 3.213, 7.633], [5.978, 0.838, 9.474], [6.539, 0.26, 5.71], [0.088, 8.867, 9.029], [5.784, 6.479, 8.692], [7.687, 3.846, 7.841], [4.573, 2.698, 7.952], [4.953, 7.535, 12.875], [4.55, 6.715, 9.826], [0.469, 8.68, 7.447], [9.09, 5.178, 6.202], [5.117, 7.138, 11.291], [5.279, 3.87, 8.867], [5.626, 8.994, 12.994], [10.352, 9.984, 6.671], [2.239, 3.167, 11.54], [8.956, 0.366, 12.649], [9.738, 0.863, 8.802], [2.18, 6.503, 13.633], [5.798, 6.813, 7.085], [9.278, 4.962, 10.248], [4.536, 1.378, 8.908], [9.944, 0.983, 7.201], [3.575, 8.362, 7.533], [10.117, 4.414, 13.442], [6.461, 5.6, 6.256], [0.009, 6.393, 17.053], [6.073, 9.755, 6.926], [4.721, 0.908, 13.326], [9.519, 5.755, 8.82], [6.605, 8.215, 6.774], [3.15, 3.108, 7.292], [6.627, 10.364, 8.342], [1.504, 2.949, 9.22], [10.481, 7.232, 6.93], [4.652, 1.421, 22.881], [2.907, 7.984, 20.887], [1.15, 8.142, 24.271], [1.148, 9.396, 22.688], [8.183, 7.692, 18.967], [6.399, 5.557, 23.17], [4.689, 2.508, 18.772], [1.152, 6.67, 22.883], [6.398, 4.182, 24.641], [8.146, 9.398, 22.688], [9.9, 5.559, 23.171], [4.652, 2.89, 24.272], [8.643, 6.528, 13.916], [1.036, 3.896, 20.587], [10.031, 1.051, 18.933], [9.825, 5.327, 21.033], [8.149, 6.673, 22.88], [7.521, 4.912, 15.837], [2.895, 5.158, 21.058], [1.153, 4.144, 22.691], [9.894, 8.082, 20.805], [6.305, 0.132, 21.049], [2.861, 6.545, 19.445], [1.247, 9.296, 20.562], [2.752, 2.062, 17.932], [2.902, 1.743, 24.698], [2.899, 4.184, 24.649], [9.487, 0.504, 16.997], [8.104, 4.057, 20.592], [9.895, 1.744, 24.698], [2.902, 6.994, 24.698], [6.548, 5.402, 20.973], [1.176, 7.782, 19.113], [6.365, 6.659, 19.26], [8.282, 5.072, 18.844], [6.399, 9.434, 24.646], [8.15, 1.426, 22.872], [4.65, 6.672, 22.879], [2.944, 10.496, 21.073], [9.897, 0.308, 23.171], [4.469, 3.74, 20.488], [6.398, 6.991, 24.697], [9.9, 6.994, 24.697], [4.656, 9.397, 22.686], [4.647, 4.145, 22.69], [2.899, 0.308, 23.171], [2.985, 0.613, 16.553], [9.773, 2.819, 20.117], [1.149, 1.42, 22.888], [4.593, 9.252, 20.591], [4.651, 8.142, 24.27], [9.985, 0.102, 20.941], [2.9, 9.435, 24.639], [8.15, 2.892, 24.267], [6.304, 1.235, 19.233], [4.665, 5.15, 19.131], [8.15, 4.15, 22.685], [6.404, 1.741, 24.695], [8.149, 8.142, 24.272], [9.898, 4.185, 24.642], [6.402, 0.305, 23.17], [1.096, 5.221, 19.166], [0.731, 2.462, 17.83], [9.973, 6.675, 19.341], [8.16, 9.182, 20.559], [2.617, 2.793, 20.067], [1.15, 2.894, 24.275], [4.565, 7.77, 19.06], [2.901, 5.556, 23.175], [9.895, 9.435, 24.643], [8.093, 0.174, 19.155], [6.399, 8.128, 20.725], [5.571, 4.04, 17.073], [3.4, 3.374, 16.626], [0.758, 0.052, 15.695], [6.35, 9.206, 16.033], [9.402, 4.156, 16.859], [4.191, 8.921, 16.964], [1.617, 8.476, 16.085], [1.214, 0.04, 18.909], [7.104, 2.285, 17.592], [4.911, 10.319, 18.805], [7.171, 7.155, 15.551], [5.75, 6.526, 13.873], [9.539, 1.92, 12.548], [5.659, 3.146, 15.02], [7.538, 0.751, 15.757], [3.521, 2.607, 14.302], [6.024, 6.459, 17.26], [2.838, 6.68, 17.399], [6.882, 4.321, 13.608], [6.466, 2.834, 20.533]]}, "structure_after_r2SCAN": {"cell_angstrom": [10.5, 10.5, 30.0], "elements": "O O O O O O O O O O Si O O Si O Si O Si Si Si O O Si O Si Si O O O O O O O O O Si Si Si Si O O O O Si Si Si Si O O O O O O Si O Si Si Si O Si Si O O O Si O O O O O O O O O Hf O O Hf O O O O Hf Hf O Hf Hf O O O O O O O Hf Hf Hf O O O Hf O O O O Hf O O O O O Hf Hf O O O O Hf O O O Hf Hf O O Hf Hf O O O Hf O Hf O O Hf Hf O Hf O Hf O O O Dy O Nd O Nd Nd O O O O Dy O O O Nd Nd O O Nd O", "tags": "11111101011001100110110011000111111010000000110010101101010001010100000021221212222211112112111112211221111222121222221121212211222221111121221111111111111111111111", "positions_angstrom": [[3.039, 5.188, 12.872], [3.606, 7.718, 13.115], [9.356, 10.122, 11.206], [0.951, 0.92, 10.605], [10.172, 3.692, 10.556], [1.863, 6.395, 14.799], [4.453, 9.65, 7.063], [7.451, 0.772, 12.765], [8.537, 1.467, 6.615], [9.332, 6.061, 11.437], [3.49, 4.372, 11.519], [7.376, 3.233, 5.302], [0.946, 4.693, 7.303], [1.668, 7.476, 16.024], [5.757, 0.087, 10.872], [6.876, 3.673, 9.225], [5.668, 2.308, 6.826], [5.941, 0.095, 12.494], [0.96, 2.602, 10.646], [7.638, 4.477, 6.342], [7.655, 4.544, 10.344], [6.978, 2.112, 9.69], [7.037, 1.801, 6.087], [3.736, 7.984, 9.122], [10.283, 3.022, 13.59], [10.346, 10.355, 9.918], [4.227, 7.091, 6.715], [0.634, 2.072, 6.895], [2.06, 8.692, 7.197], [8.934, 3.128, 14.486], [4.863, 3.718, 12.013], [3.6, 5.465, 10.264], [1.123, 2.42, 14.234], [9.551, 10.508, 14.006], [1.079, 6.921, 12.44], [10.15, 5.696, 7.327], [10.175, 6.169, 12.833], [1.544, 3.213, 7.633], [5.978, 0.838, 9.474], [6.539, 0.26, 5.71], [0.088, 8.867, 9.029], [5.784, 6.479, 8.692], [7.687, 3.846, 7.841], [4.573, 2.698, 7.952], [5.183, 7.612, 12.667], [4.565, 6.727, 9.781], [0.469, 8.68, 7.447], [9.09, 5.178, 6.202], [5.305, 7.22, 11.114], [5.279, 3.87, 8.867], [6.002, 8.996, 12.905], [10.352, 9.984, 6.671], [2.245, 3.215, 11.526], [9.091, 0.522, 12.569], [9.738, 0.863, 8.802], [2.412, 6.611, 13.312], [5.798, 6.813, 7.085], [9.262, 4.99, 10.239], [4.536, 1.378, 8.908], [9.944, 0.983, 7.201], [3.575, 8.362, 7.533], [10.54, 4.592, 13.204], [6.461, 5.6, 6.256], [0.166, 7.088, 16.614], [6.073, 9.755, 6.926], [4.837, 0.81, 13.366], [9.519, 5.755, 8.82], [6.605, 8.215, 6.774], [3.15, 3.108, 7.292], [6.627, 10.364, 8.342], [1.504, 2.949, 9.22], [10.481, 7.232, 6.93], [4.834, 2.143, 22.307], [3.086, 8.691, 20.332], [1.332, 8.864, 23.697], [1.329, 10.118, 22.114], [8.354, 8.351, 18.427], [6.58, 6.28, 22.596], [4.806, 3.147, 18.313], [1.334, 7.393, 22.309], [6.58, 4.905, 24.067], [8.328, 10.12, 22.114], [10.081, 6.281, 22.596], [4.833, 3.613, 23.698], [9.271, 6.792, 13.98], [1.183, 4.598, 20.024], [10.157, 1.813, 18.492], [10.004, 6.048, 20.47], [8.331, 7.396, 22.306], [7.541, 5.311, 15.372], [3.08, 5.863, 20.508], [1.335, 4.867, 22.117], [10.105, 8.796, 20.22], [6.43, 0.838, 20.516], [3.045, 7.232, 18.906], [1.435, 10.003, 19.979], [2.867, 2.643, 17.552], [3.083, 2.465, 24.124], [3.081, 4.906, 24.075], [9.613, 1.266, 16.625], [8.285, 4.77, 20.022], [10.077, 2.466, 24.124], [3.083, 7.716, 24.124], [6.775, 6.148, 20.39], [1.387, 8.521, 18.515], [6.518, 7.362, 18.709], [8.608, 5.698, 18.237], [6.581, 10.156, 24.072], [8.332, 2.148, 22.298], [4.832, 7.395, 22.305], [3.12, 11.216, 20.468], [10.079, 1.03, 22.597], [4.623, 4.43, 19.98], [6.58, 7.714, 24.123], [10.081, 7.716, 24.122], [4.838, 10.119, 22.112], [4.829, 4.868, 22.116], [3.081, 1.03, 22.596], [3.148, 1.189, 16.077], [9.913, 3.501, 19.74], [1.33, 2.143, 22.314], [4.764, 9.953, 20.017], [4.833, 8.864, 23.696], [10.2, 0.806, 20.379], [3.082, 10.157, 24.065], [8.331, 3.614, 23.693], [6.45, 1.936, 18.774], [4.85, 5.81, 18.602], [8.332, 4.872, 22.111], [6.586, 2.463, 24.121], [8.331, 8.865, 23.698], [10.08, 4.908, 24.068], [6.584, 1.028, 22.596], [1.316, 5.955, 18.648], [0.88, 3.281, 17.512], [10.168, 7.363, 18.769], [8.341, 9.831, 20.006], [2.773, 3.471, 19.606], [1.331, 3.616, 23.701], [4.743, 8.456, 18.494], [3.082, 6.278, 22.601], [10.076, 10.158, 24.069], [8.238, 0.859, 18.685], [6.562, 8.843, 20.163], [5.716, 4.585, 16.624], [3.535, 3.878, 16.174], [0.892, 0.463, 15.569], [6.55, 9.706, 15.634], [9.567, 4.9, 16.234], [4.418, 9.54, 16.421], [1.864, 8.964, 15.44], [1.376, 0.785, 18.272], [7.297, 2.972, 17.221], [5.097, 10.998, 18.211], [7.37, 7.618, 15.037], [5.99, 6.557, 13.579], [9.827, 2.017, 12.337], [5.876, 3.183, 14.781], [7.63, 1.291, 15.502], [3.677, 2.656, 14.17], [6.23, 7.025, 16.735], [3.051, 7.284, 16.859], [6.967, 4.388, 13.323], [6.624, 3.571, 20.026]]}, "notes_on_the_results": {"known_limit": "Where our DFT code holds a lanthanide's 4f shell in the core, it uses pslibrary's PAW files with an added f projector. That projector was set by agreement with VASP, so a repeat in VASP isn't wholly independent. "}, "run_times": ["melt and quench of 2 cells with the learned potential PET-MAD, 64 runs (164 atoms): 2,217 to 6,336 s each on 4 vCPUs (AMD EPYC, Intel Xeon).", "r²SCAN relaxation in our DFT code, 128 runs (164 atoms): 153 to 1,060 s each on 16 vCPUs (AMD EPYC, Intel Xeon).", "HSE06 single point in our DFT code, 4 runs (164 atoms): 430 to 1,171 s each on 16 vCPUs (AMD EPYC, Intel Xeon)."]}